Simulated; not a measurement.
{"formula": "Ca2RuIr3Ge4", "space_group": "P-4m2", "property": "electric field gradients and quadrupole couplings", "method": {"name": "r²SCAN", "program": "dft", "known_error": "These runs use's own PAW data, which differ from the ground state's."}, "notes": ["The gradients are for atoms at rest. Vzz is the tensor's principal value of largest size. A coupling is the size of eQVzz/h, for the isotope's tabulated quadrupole moment Q (Stone, IAEA, INDC(NDS)-0833, 2021). A site's number counts its element's sites in the structure's order.", "Spin–orbit coupling is left out, which can move the gradients at and beside Ir. In our tests it moved some heavy elements' by next to nothing, and Bi's in Bi₂Se₃ by over half."], "caution": "Some of these results are doubtful; see the notes after them.", "values": {"sites": {"Ca": {"Vzz_1e21_V_per_m2": 0.33, "asymmetry": 0.0, "isotope": "43Ca", "quadrupole_coupling_size_MHz": 0.325, "highest_NQR_line_MHz": 0.07}, "Ru": {"Vzz_1e21_V_per_m2": 6.3, "asymmetry": 0.0, "isotope": "101Ru", "quadrupole_coupling_size_MHz": 70.1, "highest_NQR_line_MHz": 21.0}, "Ir1": {"Vzz_1e21_V_per_m2": 27.2, "asymmetry": 0.0, "Vzz_axis": "along c", "isotope": "191Ir", "quadrupole_coupling_size_MHz": 537, "highest_NQR_line_MHz": 269}, "Ir2": {"Vzz_1e21_V_per_m2": -10.6, "asymmetry": 0.08, "Vzz_axis": "along c (towards a neighbouring Ge)", "isotope": "191Ir", "quadrupole_coupling_size_MHz": 210, "highest_NQR_line_MHz": 105}, "Ge1": {"Vzz_1e21_V_per_m2": -4.1, "asymmetry": 0.0, "isotope": "73Ge", "quadrupole_coupling_size_MHz": 19.4, "highest_NQR_line_MHz": 3.24}, "Ge2": {"Vzz_1e21_V_per_m2": -4.42, "asymmetry": 0.0, "isotope": "73Ge", "quadrupole_coupling_size_MHz": 20.9, "highest_NQR_line_MHz": 3.49}, "Ge3": {"Vzz_1e21_V_per_m2": -2.47, "asymmetry": 0.82, "isotope": "73Ge", "quadrupole_coupling_size_MHz": 11.7, "highest_NQR_line_MHz": 1.84}}}, "structure": {"cell": {"a": 4.259, "c": 9.927}, "sites": [["Ca", "2g", 0, 0.5, 0.2444], ["Ru", "1a", 0, 0, 0], ["Ir", "1b", 0.5, 0.5, 0], ["Ir", "2g", 0, 0.5, 0.6275], ["Ge", "1c", 0.5, 0.5, 0.5], ["Ge", "1d", 0, 0, 0.5], ["Ge", "2g", 0, 0.5, 0.8767]], "relaxed_in": "r²SCAN", "starting_structure": "a calculated one from the Alexandria database"}, "ground_state": {"method": "r²SCAN", "program": "dft", "energy_above_hull_meV_per_atom": 52, "magnetic_order": "none"}, "notes_on_the_results": {"notes": ["By Löwdin's projections in the DFT code, Ir1's d orbitals hold 8.16 electrons, and dxy + dx²−y² − (dxz + dyz)/2 − dz² is −0.24, with z along the axis of Vzz; Ir2's d orbitals hold 8.18 electrons, and dxy + dx²−y² − (dxz + dyz)/2 − dz² is 0.00, with z along the axis of Vzz. These counts move charge from anions to cations, so they compare only between sites with like neighbours, and to about 0.03 electron. A positive imbalance makes Vzz more positive, but uneven p orbitals, which aren't counted, often outweigh it.", "The gradient at Ir1 and Ir2 is less sure than the known error says.", "At Ca, Ru, Ge1, Ge2 and Ge3, a coarser mesh of k-points may change the gradient by up to a quarter, or by 0.04 × 10²¹ V/m² where it is small.", "Where the asymmetry is near 1, Vzz's sign and axis say little."]}, "run_times": {"this_property": ["r²SCAN single point with electric field gradients (10 atoms, 2,250 k-points): 1.8 min on 4 vCPUs (Intel Xeon).", "r²SCAN single point with electric field gradients on a coarser k-mesh as a check (10 atoms, 1,024 k-points): 1.9 min on 4 vCPUs (Intel Xeon).", "r²SCAN single point (10 atoms, 486 k-points): 46 s on 4 vCPUs (AMD EPYC).", "Together these used 18 vCPU-minutes."]}}